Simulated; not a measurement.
{"property": "charge levels of a point defect", "host": "hafnon, HfSiO₄", "formula": "HfSiO4", "space_group": "I4_1/amd", "defect": "a vacancy of O", "symbol": "v_O", "method": "The defects' values and the gaps are calculated by DFT, and not measured. The main ones are the hybrid HSE06's, with PBE0's and r²SCAN's beside them where those were obtained. The program is the DFT code, a plane-wave PAW code, at 420 eV, with one mean-value k-point in each supercell. In every functional the cell is held at r²SCAN's lattice, and the host's sites and the distances between them are r²SCAN's. At each charge r²SCAN relaxed many starts in the small cell (sites, bonds made or broken, spins and random moves), and the best of those in the main cell. HSE06 then relaxed the best few at the charges that might be stable, with further starts where a carrier might settle on one atom. PBE0, whose gap is wider, relaxed HSE06's lowest states again. Charged cells have Kumagai and Oba's correction (Phys. Rev. B 89, 195205), by our own code, with the static permittivity. Band edges are the perfect crystal's in the same functional, a hybrid's from a coarse mesh plus r²SCAN's change to a fine one, and they aren't shifted to the measured gap. As a check of the size, r²SCAN's lowest structures were relaxed again in the large cell. There is no spin–orbit coupling, dispersion term or vibrational energy. Each run's spin is collinear and fixed. Open shells with no net spin were tried only on dangling bonds in a covalent crystal, or where some moments had turned over by themselves. Holes on separate anions were mostly tried only with parallel spins, so their net spin is undecided.", "known_error": "Against 60 measured levels of pairs, most of them in Si and none a deep one in an oxide, this method's HSE06 missed by 0.09 eV on average and by at most 0.42, so close levels or spins may be in the wrong order, and 14 of the 60 came out metastable or at or beyond a band's edge. Against 18 measured binding energies HSE06 missed by 0.21 eV on average and by at most 0.74, nearly always binding too strongly. Other functionals' values weren't checked against measurements. Levels in wide-gap oxides and nitrides are probably less sure, since they move with the share of exact exchange. The large cell moved about 95% of r²SCAN's levels and bindings by 0.09 eV or less, though it tends to move a layered host's further. Searching 61 defects again, with three times the random moves, found a lower state in HSE06 for 5 of them, by 0.2 to 0.5 eV, and at 7 of 183 stable charges.", "definitions": "Each charge has the lowest sites, shape and spin that were found for it, so a level may join states on unlike sites. Levels are thermodynamic. Stable charges, structures and unlabelled values are HSE06's. A level at or just beyond an edge is of a localised state, and may lie inside the real gap, above all where HSE06's is too narrow. Another functional's values are for the same charges, from its own valence band, and may lie outside its own gap. They're left out where no such state was obtained in it, or its lowest isn't counted. A state isn't counted if a carrier has over 30% of its weight spread on the far half of the atoms, so shallow, hydrogen-like levels are missing, and such a donor or acceptor shows as charged across the gap. Nor is one in which the host breaks down at an extreme charge, by joining its anions with more holes than the parts bring or by further atoms leaving their sites, though most that have a milder charge's shape do count, as do most pairs with v_O at +2. Such states weren't searched in full. A state's energy is its cell's less the perfect cell's, with its electrons exchanged at the valence band's top and no reservoir for its atoms. Its nearest atoms are in Å from its middle. An atom's moment is the spin in its share of the cell, which can be a neighbour's dangling bond's. A small v is a vacancy.", "notes_with_values_in_HSE06_unless_they_name_another_method": ["Some of these results are doubtful; see the notes after them."], "band_gap_eV": {"HSE06": 7.24, "PBE0": 8.02, "r2SCAN": 6.0}, "stable_charges_in_HSE06": [2, 0, -2, -3], "charge_transition_levels": [{"transition": "(+2/0)", "above_valence_band_eV": {"HSE06": 3.34, "PBE0": 3.72, "r2SCAN": 2.45, "r2SCAN_in_the_large_cell": 2.44}, "below_conduction_band_in_HSE06_eV": 3.9}, {"transition": "(0/-2)", "above_valence_band_eV": {"HSE06": 6.35, "PBE0": 6.75, "r2SCAN": 5.48, "r2SCAN_in_the_large_cell": 5.48}, "below_conduction_band_in_HSE06_eV": 0.89}, {"transition": "(-2/-3)", "above_valence_band_eV": {"HSE06": 6.68, "PBE0": 7.09, "r2SCAN": 5.77, "r2SCAN_in_the_large_cell": 5.76}, "below_conduction_band_in_HSE06_eV": 0.56}], "levels_of_metastable_charges_between": [{"transition": "(+2/+1)", "above_valence_band_eV": {"HSE06": 3.64, "PBE0": 4.02, "r2SCAN": 2.63, "r2SCAN_in_the_large_cell": 2.62}, "below_conduction_band_in_HSE06_eV": 3.6}, {"transition": "(+1/0)", "above_valence_band_eV": {"HSE06": 3.04, "PBE0": 3.43, "r2SCAN": 2.26, "r2SCAN_in_the_large_cell": 2.26}, "below_conduction_band_in_HSE06_eV": 4.2}, {"transition": "(0/-1)", "above_valence_band_eV": {"HSE06": 6.4, "PBE0": 6.8, "r2SCAN": 5.51, "r2SCAN_in_the_large_cell": 5.51}, "below_conduction_band_in_HSE06_eV": 0.84}, {"transition": "(-1/-2)", "above_valence_band_eV": {"HSE06": 6.29, "PBE0": 6.69, "r2SCAN": 5.45, "r2SCAN_in_the_large_cell": 5.45}, "below_conduction_band_in_HSE06_eV": 0.95}], "states": [{"method": "HSE06", "charge": 2, "stable_for_fermi_levels_eV": [0.0, 3.34], "net_spin_μB": 0, "structure": "A 3-fold site of O is empty. Of the host's other atoms, these have drawn together: Si–O from 3.30 to 1.75 Å. Of the host's other atoms, these have drawn apart: O–Hf from 2.26 to 3.16 Å.", "energy_eV": {"HSE06": 563.962}, "of_which_Kumagai_Oba_correction_eV": 0.396, "nearest_atoms": ["Hf 0.00 -2.28 0.40", "O 0.00 -0.84 2.16", "Hf 0.00 1.32 2.01", "O 0.00 2.44 -0.07", "Si 0.00 1.92 -1.58", "O -1.23 1.06 -2.11", "O 1.24 1.06 -2.12", "O -2.00 1.17 1.44", "O 2.00 1.17 1.44", "O 1.19 -2.04 -1.45", "O -1.19 -2.05 -1.45", "O 0.00 3.02 -2.94"], "next_state_found": {"method": "HSE06", "higher_by_eV": {"HSE06": 0.5}, "net_spin_μB": 0, "structure": "One Si lies between the sites, with 4 O at 1.59 to 1.82 Å. A 4-fold site of Si is empty, 1.01 Å from the Si. A 3-fold site of O is empty, 2.57 Å from the Si. The two empty sites are 1.62 Å apart."}}, {"method": "HSE06", "charge": 1, "stable_for_fermi_levels_eV": null, "net_spin_μB": 1, "structure": "A 3-fold site of O is empty. Its largest moments, in μB, are 0.52 on Si.", "energy_eV": {"HSE06": 567.597}, "of_which_Kumagai_Oba_correction_eV": 0.096}, {"method": "HSE06", "charge": 0, "stable_for_fermi_levels_eV": [3.34, 6.35], "net_spin_μB": 0, "structure": "A 3-fold site of O is empty.", "energy_eV": {"HSE06": 570.638}, "of_which_Kumagai_Oba_correction_eV": 0, "nearest_atoms": ["Si 0.00 -1.00 -0.96", "Hf 0.00 2.07 0.39", "Hf 0.00 -1.26 1.92", "O 0.00 -2.35 0.02", "O 0.00 0.84 2.24", "O 1.20 -1.16 -2.12", "O -1.20 -1.16 -2.12", "O -1.21 2.06 -1.49", "O 1.21 2.06 -1.49", "O 2.07 -1.19 1.49", "O -2.07 -1.19 1.49"]}, {"method": "HSE06", "charge": -1, "stable_for_fermi_levels_eV": null, "net_spin_μB": 1, "structure": "A 3-fold site of O is empty. Of the host's other atoms, these have drawn together: Hf–Si from 3.61 to 2.91 Å. Its largest moments, in μB, are 0.38 on Hf, 0.22 on Hf and 0.10 on Si.", "energy_eV": {"HSE06": 577.04}, "of_which_Kumagai_Oba_correction_eV": 0.166}, {"method": "HSE06", "charge": -2, "stable_for_fermi_levels_eV": [6.35, 6.68], "net_spin_μB": 0, "structure": "A 3-fold site of O is empty. Of the host's other atoms, these have drawn together: Si–Hf from 3.61 to 2.67 Å. Of the host's other atoms, these have drawn apart: O–Hf from 2.26 to 3.00 Å.", "energy_eV": {"HSE06": 583.333}, "of_which_Kumagai_Oba_correction_eV": 0.6, "nearest_atoms": ["Si 0.00 -0.90 -1.01", "Hf 0.00 1.46 0.25", "Hf 0.00 -1.18 1.92", "O 0.00 -2.30 -0.03", "O 0.00 0.86 2.38", "O 1.21 -1.23 -2.17", "O -1.22 -1.22 -2.17", "O -2.10 -1.21 1.52", "O 2.10 -1.21 1.52", "O 1.26 2.11 -1.57", "O -1.26 2.11 -1.57", "O 2.05 1.96 0.80", "O -2.05 1.96 0.80"], "next_state_found": {"method": "HSE06", "higher_by_eV": {"HSE06": 0.04}, "net_spin_μB": 2, "structure": "A 3-fold site of O is empty. Of the host's other atoms, these have drawn together: Hf–Si from 3.61 to 2.70 Å. Its largest moments, in μB, are 0.77 on Hf, 0.31 on Hf and 0.30 on Si."}}, {"method": "HSE06", "charge": -3, "stable_for_fermi_levels_eV": [6.68, 7.24], "net_spin_μB": 1, "structure": "A 3-fold site of O is empty. Of the host's other atoms, these have drawn together: Hf–Si from 3.61 to 2.53 Å. Its largest moments, in μB, are 0.36 on Hf and 0.22 on Si.", "energy_eV": {"HSE06": 590.018}, "of_which_Kumagai_Oba_correction_eV": 1.3, "nearest_atoms": ["Si -0.80 0.00 -0.95", "Hf 1.44 0.00 0.23", "Hf -1.16 0.00 1.84", "O -2.31 0.00 -0.03", "O 0.87 0.00 2.36", "O -1.22 1.21 -2.18", "O -1.22 -1.21 -2.18", "O -1.27 2.14 1.55", "O -1.27 -2.14 1.56"]}], "search": {"charges_tried": [-6, -5, -4, -3, -2, -1, 0, 1, 2], "r2SCAN_relaxations_in_the_small_cell": 525, "r2SCAN_relaxations_in_the_main_cell": 54, "HSE06_relaxations": 21}, "host_crystal": {"lattice": "relaxed in r²SCAN", "primitive_cell_Å": ["3.2908 3.2908 2.9857", "-3.2908 -3.2908 2.9857", "3.2908 -3.2908 -2.9857"], "atoms_Å": ["Hf 0.0000 -1.6454 0.7464", "Hf 3.2908 -1.6454 2.2393", "Si 3.2908 -1.6454 -0.7464", "Si 0.0000 -1.6454 3.7321", "O 3.2908 -2.8605 -1.8219", "O 0.0000 -0.4302 4.8076", "O 1.2151 -1.6454 2.6566", "O 2.0756 -1.6454 0.3291", "O 0.0000 -3.7210 1.1637", "O 3.2908 0.4302 1.8219", "O -1.2151 -1.6454 2.6566", "O 4.5059 -1.6454 0.3291"], "static_permittivity_in_r2SCAN_xx_yy_zz": [11.6, 11.6, 11.6], "supercells": {"small": {"atoms": 96, "nearest_image_Å": 11.1}, "main": {"atoms": 180, "nearest_image_Å": 13.7, "matrix": [[3, 1, 1], [-1, 0, 2], [-2, -3, -2]], "k_point": [0.23, -0.23, 0.25]}, "large": {"atoms": 360, "nearest_image_Å": 15.9}}}, "notes_on_the_results": {"notes_with_values_in_HSE06_unless_they_name_another_method": ["v_O(-2) has another spin within 0.1 eV, so its spin is undecided.", "v_O(-3) has more electrons than such parts usually hold, near the conduction band, so some may be the host's own.", "As the cell gives it, v_O would also take the charge -4 within 0.3 eV of the conduction band. That isn't counted, as those electrons may be the host's own, and so may those of any level as near to that band."]}, "run_times": ["search of many r²SCAN relaxations, four at a time, in the small cell, 9 runs (95 atoms): 1,034 to 3,347 s each on 16 vCPUs (AMD EPYC).", "r²SCAN relaxation, in the main cell, 55 runs: 76 to 774 s each on 8 vCPUs (AMD EPYC, Intel Xeon).", "HSE06 band edges, in the primitive cell (12 atoms): 20 s on 32 vCPUs (AMD EPYC).", "r²SCAN band edges, in the primitive cell, 2 runs (12 atoms): 6 to 15 s each on 32 vCPUs (AMD EPYC).", "HSE06 relaxation, in the main cell, 22 runs: 7 to 23 s each on one H100.", "r²SCAN relaxation, in the large cell, 10 runs: 5 to 17 s each on one H100.", "PBE0 relaxation, in the main cell, 10 runs: 7 to 11 s each on one H100.", "PBE0 band edges, in the primitive cell (12 atoms): 15 s on 32 vCPUs (AMD EPYC)."]}